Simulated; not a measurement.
{"formula": "FeAl", "space_group": "P4/mmm", "property": "the elastic constants, and the bulk, shear and Young's moduli", "method": {"name": "small strains, starting from the crystal as relaxed in r²SCAN+D3", "program": "our DFT code", "run_in": "r²SCAN+D3", "as_run": ["Our DFT code strained the relaxed crystal, in r²SCAN+D3."], "by_quantity": ["bulk modulus: r²SCAN+D3, Hill's mean"], "in_general": "The cell is strained slightly along each independent direction, its atoms are relaxed, and the elastic constants are read from the stresses, in the ground state's own method and magnetic order. The moduli are Hill's means for a dense polycrystal at 0 K. They say how a perfect crystal gives at first, and nothing of when it yields or breaks. Our DFT code, VASP or ABINIT gives the forces and stresses, and our own scripts fit the constants to them. Outside our DFT code they also relax the atoms, and they correct VASP's stress for its cutoff."}, "notes": ["Our DFT code strained the relaxed crystal, in r²SCAN+D3."], "caution": "Some of these results are doubtful; see the notes after them.", "structure": {"cell": {"a": 3.02, "c": 2.706}, "sites": [["Fe", "1a", 0, 0, 0], ["Al", "1d", 0.5, 0.5, 0.5]], "relaxed_in": "r²SCAN+D3", "starting_structure": "a measured one from the Crystallography Open Database"}, "values": {"bulk_modulus_in_GPa": 108, "shear_modulus_in_GPa": 69, "Young's_modulus_in_GPa": 171}, "notes_on_the_results": {"notes": ["Elastic constants in GPa (atoms relaxed under strains of about 2%, x along a and y in the plane of a and b): C₁₁ = 117, C₁₂ = 88.3, C₁₃ = 88.8, C₃₃ = 270, C₄₄ = 116, C₆₆ = 154.", "A polycrystal, by Hill's mean: bulk modulus 108 GPa, shear modulus 69.1 GPa, Young's modulus 171 GPa, Poisson's ratio 0.24. The crystal is so anisotropic that the mean is only a rough guide, since Reuss's and Voigt's bounds put the shear modulus between 45.4 and 92.9 GPa."]}, "run_times": {"this_calculation": ["Our DFT code, r²SCAN+D3 relaxation in a fixed cell for the elastic constants, 5 runs (4 atoms, 7,803 k-points, spin-polarised, 1 step): 17 to 38 s each on 16 vCPUs, summing to 2.2 min."]}}